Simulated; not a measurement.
{"formula": "Ti4ZnBi2", "space_group": "I4/mcm", "property": "relaxed structure and formation energy", "method": {"name": "r²SCAN", "program": "dft", "known_error": "On compounds other than oxides and halides in our tests, it missed measured formation enthalpies by 0.06 eV per atom and volumes by 1.6% on average. Its competing phases and elements may have used any of our builds. Put on one zero, their energies agreed within 0.13 meV per atom in nine of ten, but about one magnetic run in fifty ended in another state."}, "notes": ["A learned potential took the relaxation's first steps, and DFT finished it. No distortion of lower symmetry was looked for, except any that an order of spins or orbitals brings, so the crystal may be unstable against one.", "The hull is built from a list of measured and predicted phases of these elements, in the same method. Most of those were relaxed by a learned potential and then loosely by DFT, which in a few left the potential's cell as it was.", "In our tests the cohesive energies of 22 transition metals missed by 0.4 eV per atom on average, and a compound carries its elements' errors in proportion.", "Without spin–orbit coupling, which lowers free atoms of Tl, Pb, Bi and Po, the cohesive energy is too high.", "The states at the Fermi level are averaged over about 0.1 eV.", "The formation energy is relative to ω-Ti (lower in r²SCAN than its usual form), hcp Zn and rhombohedral Bi.", "Our list of phases has no other structure of this formula, so none was compared.", "r²SCAN can give a metal moments that are too large, or that the real one lacks, and can choose the wrong order."], "values": {"formation_energy_eV_per_atom": -0.27, "energy_above_hull_meV_per_atom": 0, "cohesive_energy_eV_per_atom": 3.81, "band_gap_eV": 0.0, "states_at_fermi_level_per_eV_per_atom": 0.62, "unenhanced_sommerfeld_coefficient_mJ_per_K2_per_mol_of_atoms": 1.47, "density_g_per_cm3": 7.92, "volume_Å3_per_atom": 20.21, "magnetic_order": "ferromagnetic", "kind_of_order_is_decided_in_this_method": true, "net_moment_μB_per_formula_unit": 4.92, "formation_energy_with_spin_orbit_eV_per_atom": -0.245, "band_gap_with_spin_orbit_eV": 0.0, "states_at_fermi_level_with_spin_orbit_per_eV_per_atom": 0.63, "dimensions_of_bonding": 3, "is_polar": false, "nearest_neighbours_Å": {"Zn–Zn": 2.5, "Ti–Zn": 2.69, "Ti–Bi": 2.91}, "neighbours": {"Ti": "2 Zn at 2.69 Å, 4 Bi (1 at 2.91, 1 at 2.98 and 2 at 3.04 Å) and 7 Ti (2 at 3.08, 3 at 3.11 and 2 at 3.36 Å)", "Zn": "2 Zn at 2.50 Å and 8 Ti at 2.69 Å", "Bi": "8 Ti (2 at 2.91, 2 at 2.98 and 4 at 3.04 Å)"}, "shortest_distances_of_other_pairs_Å": {"Bi–Bi": 3.9}, "lowest_mixture_of_other_formulas": [{"formula": "Ti2Bi", "space_group": "I4/mmm", "share_of_atoms": 0.571, "formation_energy_eV_per_atom": -0.248, "structure_is_from": "the Materials Project"}, {"formula": "Ti5Bi4", "space_group": "I4/m", "share_of_atoms": 0.214, "formation_energy_eV_per_atom": -0.259, "structure_is_from": "Alexandria"}, {"formula": "TiZn2", "space_group": "P6_3/mmc", "share_of_atoms": 0.214, "formation_energy_eV_per_atom": -0.29, "structure_is_from": "the Materials Project"}], "energy_above_that_mixture_meV_per_atom": -10}, "structure": {"cell": {"a": 10.629, "c": 5.008}, "sites": [["Ti", "16k", 0.0869, 0.2062, 0], ["Zn", "4a", 0, 0, 0.25], ["Bi", "8h", 0.1403, 0.6403, 0]], "relaxed_in": "r²SCAN", "before_relaxation": {"source": "a calculated one, made by putting other elements into a structure from the Materials Project or the Crystallography Open Database and relaxing it with the learned potential PET-OMat", "space_group": "I4/mcm", "cell": {"a": 10.64, "c": 4.971}, "sites": [["Ti", "16k", 0.0887, 0.2052, 0], ["Zn", "4a", 0, 0, 0.25], ["Bi", "8h", 0.1371, 0.6371, 0]]}}, "notes_on_the_results": {"notes": ["The values with spin–orbit coupling rest on a further run, with no atom moved and the spins started along c. All the others leave it out. In our tests on four compounds of Pb, formation energies lay 0.12 eV per atom below measured enthalpies on average without the coupling, and 0.03 below with it. The coupling's change in the states at the Fermi level is only rough, above all near a band's edge, since its tetrahedra aren't corrected for the bands' curvature.", "The relaxed crystal is itself among the listed phases, one from OQMD."]}, "run_times": {"relaxation_and_ground_state": ["The learned potential PET-MAD, first guess at the structure, which DFT may not use (14 atoms): 12 s on 4 vCPUs (Intel Xeon).", "r²SCAN single point, 11 runs: from 7 s (14 atoms, 160 k-points, light settings) to 60 s (28 atoms, 160 k-points, spin-polarised) on 4 vCPUs, summing to 5.7 min.", "r²SCAN single point, 4 runs (spin-polarised, light settings): from 6 s (14 atoms, 160 k-points) to 27 s (56 atoms, 48 k-points) on 16 vCPUs, summing to 55 s.", "r²SCAN relaxation, 4 runs (spin-polarised): from 22 s (28 atoms, 72 k-points, 7 steps) to 73 s (56 atoms, 36 k-points, 6 steps) on 16 vCPUs (AMD EPYC), summing to 2.7 min.", "r²SCAN relaxation, 2 runs (28 atoms, spin-polarised): 4 s (160 k-points, 4 steps) and 4 s (72 k-points, 5 steps) on one H100 GPU.", "r²SCAN single point (14 atoms, 160 k-points, spin-polarised, light settings): 3.4 min on 4 vCPUs (Intel Xeon Platinum 8259CL).", "r²SCAN single point (28 atoms, 24 k-points, spin-polarised): 30 s on 4 vCPUs (Intel Xeon 6975P-C).", "r²SCAN relaxation (28 atoms, 72 k-points, spin-polarised, 7 steps): 2.5 min on 4 vCPUs (AMD EPYC).", "r²SCAN single point with band energies (14 atoms, 320 k-points, bands at 129 k-points, spin-polarised): 4 s on one H100 GPU.", "r²SCAN single point with density of states (14 atoms, 81 k-points, 648-point k-mesh for the density of states, spin-polarised): 90 s on 4 vCPUs (Intel Xeon Platinum 8488C).", "r²SCAN+SOC single point with density of states (14 atoms, 81 k-points, 648-point k-mesh for the density of states): 15 s on one H100 GPU.", "Together these used 1.9 vCPU-hours and 28 s of an H100."]}}